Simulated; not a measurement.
{"formula": "CsSCN", "space_group": "Pnma", "property": "the elastic constants, and the bulk, shear and Young's moduli", "method": {"name": "small strains, starting from the crystal as relaxed in BLYP", "program": "our DFT code", "run_in": "BLYP", "as_run": ["Our DFT code strained the relaxed crystal, in BLYP."], "by_quantity": ["elastic constant C₁₁, elastic constant C₁₂, elastic constant C₁₃, elastic constant C₃₃, elastic constant C₄₄, elastic constant C₆₆: BLYP; from a calculation that gave no moduli"], "in_general": "The cell is strained slightly along each independent direction, its atoms are relaxed, and the elastic constants are read from the stresses, in the ground state's own method and magnetic order. The moduli are Hill's means for a dense polycrystal at 0 K. They say how a perfect crystal gives at first, and nothing of when it yields or breaks. Our DFT code, VASP or ABINIT gives the forces and stresses, and our own scripts fit the constants to them. Outside our DFT code they also relax the atoms, and they correct VASP's stress for its cutoff."}, "notes": ["Our DFT code strained the relaxed crystal, in BLYP."], "structure": {"cell": {"a": 8.547, "b": 7.484, "c": 8.916}, "sites": [["Cs", "4c", 0.2592, 0.25, 0.0606], ["C", "4c", 0.2899, 0.25, 0.499], ["N", "4c", 0.3858, 0.25, 0.4031], ["S", "4c", 0.1549, 0.25, 0.6321]], "relaxed_in": "BLYP", "starting_structure": "a calculated one from the Materials Project"}, "values": {"bulk_modulus_in_GPa": null, "shear_modulus_in_GPa": null, "Young's_modulus_in_GPa": null}, "notes_on_the_results": {"notes": ["Elastic constants in GPa (atoms relaxed under strains of about 1%, x along a and y in the plane of a and b): C₁₁ = 10.9, C₁₂ = 0.3, C₁₃ = 5.3, C₂₂ = 8.6, C₂₃ = 1.9, C₃₃ = 9.7, C₄₄ = 1.0, C₅₅ = 2.6, C₆₆ = −4.4.", "The crystal is mechanically unstable, and has no moduli: the strain ε₆ lowers its energy."], "on_the_method": {"caveats": ["The crystal is mechanically unstable, and has no moduli: the strain ε₆ lowers its energy."]}}, "run_times": {"this_calculation": ["Our DFT code, BLYP relaxation in a fixed cell for the elastic constants, 6 runs (16 atoms, 36 k-points): from 8 s (5 steps) to 17 s (6 steps) on 16 vCPUs, summing to 74 s.", "Our DFT code, BLYP relaxation in a fixed cell for the elastic constants (16 atoms, 36 k-points, 1 step): 10 s on 4 vCPUs (Intel Xeon).", "Together these used 20 vCPU-minutes."]}}